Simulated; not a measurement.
{"formula": "NdVGe3", "space_group": "P6_3/mmc", "property": "electron–phonon coupling and superconductivity", "method": {"name": "An attempt at harmonic phonons and their coupling to the electrons by linear response in r²SCAN, without spin–orbit coupling, and then at the isotropic Eliashberg equations, with an assumed μ* of 0.13, the conventional value (arXiv:cond-mat/9604124), which we take at the phonons' root mean square energy", "program": "our DFT code", "known_error": "In our tests on 39 superconductors it gave 0.3 to 5.5 times the measured transition temperature, and typically 1.3 times, on 20 its λ was typically 1.5 times the value inferred from experiment, and a few metals that hardly superconduct, or don't, got transitions of up to 12 K, but no crystal in those tests has 4f moments."}, "notes": ["The 4f moments of Nd, which would break the pairs and could remove any transition, are left out.", "The remaining notes are on the crystal's structure and ground state.", "Nd is calculated as trivalent, with its 4f electrons held in the core, so their moment and levels are left out. Its PAW file is pslibrary's, regenerated with an added f projector that was set by agreement with VASP.", "r²SCAN can give a metal moments that are too large, or that the real one lacks, and can choose the wrong order."], "caution": "Some of these results are doubtful; see the notes after them.", "values": {"electron_phonon_coupling_lambda": null, "superconducting_temperature_without_4f_moments_K": null}, "structure": {"cell": {"a": 6.216, "c": 5.746}, "sites": [["Nd", "2c", "1/3", "2/3", 0.25], ["V", "2a", 0, 0, 0], ["Ge", "6h", 0.8029, 0.6058, 0.25]], "relaxed_in": "r²SCAN", "starting_structure": "a calculated one from the Materials Project"}, "ground_state": {"method": "r²SCAN", "program": "our DFT code", "energy_above_hull_meV_per_atom": 0, "magnetic_order_without_4f_moments": "antiferromagnetic"}, "notes_on_the_results": {"notes": ["No value is given. The ground state has moments, which a run in PBEsol didn't keep, and this calculation is of the crystal without them.", "The run's numbers follow all the same. They may be far off.", "Our DFT code relaxed the crystal again in r²SCAN, where its volume is 2.0% smaller and its cell's proportions change by 2%. Linear response gave its harmonic phonons and their coupling to the electrons, on a mesh that stands for a supercell 11 Å wide. The electrons' smearing of 0.4 eV, with which the phonons were calculated, can hide a weak charge-density wave. For the sums over the Fermi surface, the phonons and their coupling were interpolated onto a much denser mesh.", "Coupling: λ = 0.32, with 0.35 states per eV per atom at r²SCAN's Fermi level. The phonons that couple have a logarithmic mean of 17.1 meV and a root mean square of 21.1 meV, so λ⟨ω²⟩ = 142 meV². That product goes inversely as the mass of the atoms that move, so it weighs light atoms most, and compares the strength of scattering only between crystals of like masses. The highest phonon is 37.6 meV.", "Phonons under 17.5 meV give half of λ. By wavevector, the 38% of the zone that couples most strongly gives half. The three lowest of the 30 branches give 13%. By the atoms that move, Nd gives 0.08, V gives 0.06 and Ge gives 0.18.", "Transition: the isotropic Eliashberg equations give none down to 0.1 K with an assumed repulsion of μ* = 0.13, and 0.15 K with 0.10.", "The coupling makes the electrons 1 + λ = 1.32 times as heavy, and with that their heat capacity over the temperature is γ = 5.48 mJ/(mol K²) per formula unit. The bands alone give a plasma energy of E = 2.7 eV and a Fermi speed of v = 0.39 × 10⁶ m/s, in the mean over directions. With no isotropic transition, no gap, penetration depth or coherence length is given.", "With an eighth of the points on the mesh for the Fermi surface, λ comes out within 1%. The full mesh's density of states is within 3% of the converged one. The phonons' own mesh wasn't refined."]}, "run_times": {"this_property": ["Our DFT code, r²SCAN single point, 2 runs (10 atoms): 8 s (4×4×4 k-mesh) and 16 s (576 k-points) on 4 vCPUs (AMD EPYC).", "Our DFT code, r²SCAN relaxation (10 atoms, 252 k-points, 6 steps): 18 s on 4 vCPUs (AMD EPYC).", "Our DFT code, r²SCAN DFPT electron–phonon coupling with its ground state, Boltzmann resistivity and Eliashberg equations (10 atoms, 6×6×6 k-mesh, 2×2×2 q-mesh, 16×16×16 fine k- and q-mesh): 9.9 min on 60 vCPUs (AMD EPYC).", "Together these used 9.9 vCPU-hours."]}}